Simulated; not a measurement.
{"formula": "Ba3PtIn3", "space_group": "C2/m", "property": "Bader charges", "method": {"name": "r²SCAN, with Bader's analysis of the density", "program": "our DFT code", "known_error": "In our tests on over 100 crystals, our DFT code's and VASP's mean charges of an element differed by 0.01 e in the median, and by about 0.3 e at most, in perchlorates, where our DFT code's match a calculation with all the electrons."}, "notes": ["Sites are numbered by element in the order of the structure's list, and are given only where an element's atoms differ by 0.05 e or more.", "A Bader charge is not an oxidation state: in a salt it's usually smaller, and in an alloy it also counts how the atoms share the space.", "Our own script averages the atoms' charges, and gives any maximum of the density on a bond between two like atoms of a non-metal or metalloid to those atoms.", "Electrons between the atoms, as in an electride, count as an atom's unless the density has a maximum there.", "The values leave out spin–orbit coupling."], "values": {"mean_charges_e": {"Ba": 1.15, "Pt": -1.45, "In": -0.67}, "charges_of_unlike_sites_e": {"Ba1": 1.18, "Ba2": 1.12, "Ba3": 1.16, "In1": -0.07, "In2": -1.09, "In3": -0.84}, "mean_basin_volumes_Å3": {"Ba": 32.1, "Pt": 32.1, "In": 39.0}}, "structure": {"cell": {"a": 13.313, "b": 4.418, "c": 17.483, "beta": 107.33}, "sites": [["Ba", "4i", 0.018, 0, 0.3934], ["Ba", "4i", 0.1169, 0, 0.9203], ["Ba", "4i", 0.2398, 0, 0.2451], ["Pt", "4i", 0.3006, 0, 0.6219], ["In", "4i", 0.3081, 0, 0.4594], ["In", "4i", 0.4005, 0, 0.9207], ["In", "4i", 0.4722, 0, 0.7637]], "relaxed_in": "r²SCAN", "starting_structure": "a calculated one from the Alexandria database"}, "ground_state": {"method": "r²SCAN", "program": "our DFT code", "energy_above_hull_meV_per_atom": 56, "magnetic_order": "none"}, "run_times": {"this_property": ["Our DFT code, r²SCAN single point with Bader charges (14 atoms, 216 k-points): 19 s on 16 vCPUs (AMD EPYC)."]}}